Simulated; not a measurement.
{"formula": "Y2Ni4AlSi3", "space_group": "P-4m2", "property": "relaxed structure and formation energy", "method": {"name": "r²SCAN", "program": "dft", "known_error": "On alloys and other crystals with few anions or none in our tests, it missed measured formation enthalpies by 0.05 eV per atom and volumes by 1.5% on average. Its competing phases and elements may have used any of our builds. Put on one zero, their energies agreed within 0.13 meV per atom in nine of ten, but about one magnetic run in fifty ended in another state."}, "notes": ["A learned potential took the relaxation's first steps, and DFT finished it. No distortion of lower symmetry was looked for, except any that an order of spins or orbitals brings, so the crystal may be unstable against one.", "The hull is built from a list of measured and predicted phases of these elements, in the same method. Most of those were relaxed by a learned potential and then loosely by DFT, which in a few left the potential's cell as it was.", "In our tests the cohesive energies of 22 transition metals missed by 0.4 eV per atom on average, and a compound carries its elements' errors in proportion.", "The states at the Fermi level are averaged over about 0.1 eV.", "A label such as Ni1 counts that element's sites, in the structure's order.", "The formation energy is relative to hcp Y (ferromagnetic in r²SCAN, unlike the real metal; the moments lower that metal by about 40 meV per Y atom), ferromagnetic fcc Ni, fcc Al and diamond Si.", "Our list of phases has no other structure of this formula, so none was compared."], "values": {"formation_energy_eV_per_atom": -0.834, "energy_above_hull_meV_per_atom": 0, "cohesive_energy_eV_per_atom": 5.28, "band_gap_eV": 0.0, "states_at_fermi_level_per_eV_per_atom": 0.54, "unenhanced_sommerfeld_coefficient_mJ_per_K2_per_mol_of_atoms": 1.28, "density_g_per_cm3": 5.81, "volume_Å3_per_atom": 14.97, "magnetic_order": "none", "dimensions_of_bonding": 3, "is_polar": false, "nearest_neighbours_Å": {"Ni–Si": 2.29, "Ni–Al": 2.37, "Y–Ni": 3.01}, "neighbours": {"Y": "8 Ni (4 at 3.01 and 4 at 3.09 Å), 6 Si (4 at 3.02 and 2 at 3.14 Å) and 2 Al at 3.14 Å [1 more Si at 3.60 Å]", "Ni1 and Ni2": "4 Si at 2.32 Å, 4 Ni at 2.79 Å and 4 Y at 3.09 Å", "Ni3": "3 Si (1 at 2.29 and 2 at 2.37 Å), 2 Al at 2.37 Å and 4 Y at 3.01 Å", "Al": "4 Ni at 2.37 Å, 4 Si at 2.79 Å and 4 Y at 3.14 Å [distorted cuboctahedron]", "Si1": "4 Ni at 2.37 Å, 4 Al at 2.79 Å and 4 Y at 3.14 Å [distorted cuboctahedron]", "Si2": "5 Ni (1 at 2.29 and 4 at 2.32 Å) and 4 Y at 3.02 Å [1 more Y at 3.60 Å]"}, "shortest_distances_of_other_pairs_Å": {"Si–Si": 3.7, "Y–Y": 3.94, "Al–Al": 3.94}, "lowest_mixture_of_other_formulas": [{"formula": "Y3Ni4Si4", "space_group": "Immm", "share_of_atoms": 0.55, "formation_energy_eV_per_atom": -0.854, "structure_is_by_analogy": true}, {"formula": "YNi2Si2", "space_group": "I4/mmm", "share_of_atoms": 0.25, "formation_energy_eV_per_atom": -0.873, "structure_is_from": "the Materials Project"}, {"formula": "NiAl", "space_group": "Pm-3m", "share_of_atoms": 0.2, "formation_energy_eV_per_atom": -0.676, "structure_is_from": "the Materials Project"}], "energy_above_that_mixture_meV_per_atom": -10}, "structure": {"cell": {"a": 3.941, "c": 9.642}, "sites": [["Y", "2g", 0, 0.5, 0.2465], ["Ni", "1a", 0, 0, 0], ["Ni", "1b", 0.5, 0.5, 0], ["Ni", "2g", 0, 0.5, 0.6361], ["Al", "1c", 0.5, 0.5, 0.5], ["Si", "1d", 0, 0, 0.5], ["Si", "2g", 0, 0.5, 0.8736]], "relaxed_in": "r²SCAN", "before_relaxation": {"source": "a calculated one from the Alexandria database", "space_group": "P-4m2", "cell": {"a": 3.976, "c": 9.659}, "sites": [["Y", "2g", 0, 0.5, 0.2463], ["Ni", "1a", 0, 0, 0], ["Ni", "1b", 0.5, 0.5, 0], ["Ni", "2g", 0, 0.5, 0.6363], ["Al", "1c", 0.5, 0.5, 0.5], ["Si", "1d", 0, 0, 0.5], ["Si", "2g", 0, 0.5, 0.8743]]}}, "notes_on_the_results": {"notes": ["The relaxed crystal is itself among the listed phases, one from Alexandria.", "No lower state came from starting with parallel or opposed spins."]}, "run_times": {"relaxation_and_ground_state": ["The learned potential PET-OMat, first guess at the structure, which DFT may not use (10 atoms): 7 s on 4 vCPUs (Intel Xeon).", "r²SCAN single point, 7 runs (10 atoms): from 12 s (256 k-points, light settings) to 23 s (256 k-points, spin-polarised, light settings) on 4 vCPUs (AMD EPYC), summing to 2.3 min.", "r²SCAN single point, 3 runs (20 atoms, 128 k-points, spin-polarised, light settings): 20 to 27 s each on 16 vCPUs (AMD EPYC), summing to 68 s.", "r²SCAN relaxation (10 atoms, 256 k-points, 4 steps): 22 s on 4 vCPUs (AMD EPYC).", "r²SCAN single point with band energies (10 atoms, 294 k-points, bands at 156 k-points): 11 s on 16 vCPUs (AMD EPYC).", "Together these used 32 vCPU-minutes."]}}